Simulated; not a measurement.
{"formula": "Li3SrMnN3", "space_group": "R-3", "property": "orbital make-up of the electronic states", "method": {"name": "r²SCAN, with Löwdin's projections of the states", "program": "our DFT code", "known_error": "In our tests on 61 crystals, our DFT code and VASP agreed within 0.05 eV on a centre and 1 point on a share nine times in ten, but another choice of orbitals often changes a share by 10 to 60% of itself, and typically moves a centre by 0.1 eV, or by 0.3 for an early metal's d and 0.7 for a metal's p."}, "notes": ["Our DFT code projects the states on free atoms' orbitals, made orthogonal by Löwdin's method, and our own script averages over energy, so counts and shares are approximate.", "A shell's centre is the mean energy of the middle 80% of its filled states, over all its element's atoms, and its marks are the means around their 10% and 90% points. Its count includes its share of the bonds, so a formally empty shell has one too.", "What a shell has below the lowest energy that is counted, as in the 2s bands of N, O and F, is left out, so its count can be short.", "Energies are from the valence-band top, and states are counted down to −12 eV. A shell may have gaps between its marks, so its centre is a mean and needn't be a level. Weight in a distant band can pull a mark far out, and the centre too.", "The shares of the highest filled and the lowest empty state are means over any states that are degenerate with them. Those within 0.3 eV can differ, since a flatter band nearby can outweigh that state.", "The rest of the states lies in shells that aren't named, such as most elements' outer s, or in no orbital, as between the atoms. Most metals' empty p shells aren't projected on, so their neighbours' counts and shares take in part of that weight.", "The empty d shell of Sr is projected on for the shares, and not for the counts.", "The d shell of Sr is wide enough to take in part of the neighbours' states, so its weight in the filled states can be too high.", "The remaining notes are on the crystal's structure and ground state.", "r²SCAN can choose the wrong magnetic order, or give one to a crystal that really has none."], "caution": "The crystal's structure or ground state is in some doubt; see the notes after the results.", "structure": {"cell": {"a": 5.822, "c": 18.981}, "sites": [["Li", "18f", 0.0256, 0.3933, 0.3691], ["Sr", "6c", 0, 0, 0.1625], ["Mn", "6c", 0, 0, 0.4335], ["N", "18f", 0.0052, 0.2945, 0.5903]], "relaxed_in": "r²SCAN", "starting_structure": "a measured one from the Crystallography Open Database"}, "values": {"filled_shells": {"Mn 3d": {"electrons_per_atom": 5.2, "centre_eV": -3.18, "lower_mark_eV": -4.6, "upper_mark_eV": -0.4}, "N 2p": {"electrons_per_atom": 4.5, "centre_eV": -2.82, "lower_mark_eV": -4.3, "upper_mark_eV": -0.9}}, "shares_within_0.3_eV_of_the_valence_band_top_percent": {"N 2p": 50, "Mn 3d": 40, "Sr 4d": 4, "the rest": 6}, "shares_within_0.3_eV_of_the_conduction_band_bottom_percent": {"Mn 3d": 48, "N 2p": 30, "Sr 4d": 10, "the rest": 12}, "shares_of_the_highest_filled_state_percent": {"N 2p": 51, "Mn 3d": 40, "Sr 4d": 4, "the rest": 5}, "shares_of_the_lowest_empty_state_percent": {"Mn 3d": 47, "N 2p": 27, "Sr 4d": 11, "the rest": 15}}, "ground_state": {"method": "r²SCAN", "program": "our DFT code", "energy_above_hull_meV_per_atom": 0, "magnetic_order": "antiferromagnetic"}, "notes_on_the_results": {"notes": ["The remaining notes are on the crystal's structure and ground state.", "Without a U, the gap in r²SCAN of a compound with moments on an open d shell can be several times too narrow."]}, "run_times": {"this_property": ["Our DFT code, r²SCAN single point with density of states, 2 runs (16 atoms, 5×5×5 k-mesh, 12×12×12 k-mesh for the density of states, spin-polarised): 83 to 86 s each on 16 vCPUs (AMD EPYC).", "Of these, the runs added for the analysis of the shells (methods run: r²SCAN) used 23 vCPU-minutes.", "Of these, the runs added for the analysis of the band edges (methods run: r²SCAN) used 22 vCPU-minutes.", "A calculation may also rest on runs that weren't added for it."]}}